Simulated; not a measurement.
{"formula": "CaGa2S4", "space_group": "Fddd", "property": "point defect", "of": {"defect": "interstitial S"}, "method": {"name": "HSE06 supercell at one k-point, with the atoms held where r²SCAN left them after a search in PBEsol, and corrected for its size", "program": "VASP 6.6.1, with our DFT code for the band gap and the permittivities, and pydefect 0.10.1 for the correction"}, "notes": ["Charges from +2 to −2 were calculated, in a supercell of 56 atoms whose images lie 11.8 Å apart. There, at one mean-value k-point, away from Γ, VASP relaxed 16 defect structures with PBEsol, and then, with r²SCAN, the best at each charge that the defect held. A relaxation stops, often at its first step in the second functional, once it is predicted to gain under 4 meV more in the first or 8 meV in the second, and that gain is counted. One that runs out of steps may have up to 50 meV left. The size correction (after Kumagai and Oba) uses a static permittivity of 8.9 to 11.3 by axis.", "Only its likeliest places were calculated, so a lower one may have been missed. Only the nearest neighbours are listed, so longer bonds may be left out.", "The remaining notes are on the crystal's structure and ground state.", "The gap in r²SCAN is typically 20 to 30% too narrow, by our tests."], "caution": "Some of these results are doubtful; see the notes after them.", "values": {"host_band_gap_eV": 3.95, "stable_charges": [2, 0, -2], "transition_levels": [{"charges": "+2/0", "above_valence_band_eV": 0.83, "below_conduction_band_eV": 3.12}, {"charges": "0/-2", "above_valence_band_eV": 2.41, "below_conduction_band_eV": 1.54}]}, "structure": {"origin_choice": 2, "cell": {"a": 12.15, "b": 20.129, "c": 20.23}, "sites": [["Ca", "8a", 0.125, 0.125, 0.125], ["Ca", "8b", 0.125, 0.125, 0.625], ["Ca", "16g", 0.125, 0.125, 0.3728], ["Ga", "32h", 0.0861, 0.3043, 0.2498], ["Ga", "32h", 0.1243, 0.2617, 0.7507], ["S", "32h", 0.0008, 0.3439, 0.4986], ["S", "32h", 0.0015, 0.2502, 0.6653], ["S", "32h", 0.0014, 0.0002, 0.9147], ["S", "32h", 0.0158, 0.0814, 0.7512]], "relaxed_in": "r²SCAN", "starting_structure": "a calculated one from the Materials Project"}, "ground_state": {"method": "r²SCAN", "program": "our DFT code", "energy_above_hull_meV_per_atom": 0, "magnetic_order": "none"}, "notes_on_the_results": {"notes": ["VASP then ran HSE06 on five of the defect's structures and on the perfect cell, with the atoms held. Those are the states that were stable in r²SCAN or might become so, and the hybrid hasn't tested any other charge. The valence-band top is the perfect cell's highest level, moved by r²SCAN's step from its k-point to the true top, and the gap of 4.0 eV is HSE06's by our DFT code.", "As the Fermi level rises through the gap, the defect's charge goes from +2 to 0, then −2. (+2/0) lies 0.83 eV above the valence-band top and 3.12 eV below the conduction-band bottom. It takes more than one electron at once (negative U), and there the charge +1 lies 0.32 eV higher. (0/−2) lies 2.41 eV above the valence-band top and 1.54 eV below the conduction-band bottom. It takes more than one electron at once (negative U), and there the charge −1 lies 0.64 eV higher.", "Counting from the valence-band top, the study from r²SCAN's energies, in the same gap, has (+2/0) at 0.81 eV; (0/−2) at 2.31 eV.", "At a charge of −2, it has 2 Ga at 2.40 Å and 2 Ca at 2.77 Å. At a charge of 0, it has 1 S at 2.05 Å and 1 Ga at 2.28 Å, and one S atom has moved 0.9 Å away from it. At a charge of +2, it has 2 S at 2.10 to 2.13 Å, and one Ca atom has moved 1.0 Å away from it.", "HSE06 often makes so wide a gap too narrow, by a few tenths of an eV or, in the widest, by over 2 eV, so levels may lie further from one edge or both than is given, and one just inside the true gap may be missed."], "on_the_method": {"known_error": "This sort of defect wasn't checked systematically, but donors' levels deeper than 0.1 eV were 0.3 eV from measured ones on average, and anion vacancies' 0.5 eV."}}, "run_times": {"this_property": ["Our DFT code, r²SCAN single point (56 atoms, 2×2×2 k-mesh): 32 s on 4 vCPUs (AMD EPYC).", "Our DFT code, HSE06 single point with band energies (56 atoms, 4 k-points, bands at 4 k-points): 9.2 min on 32 vCPUs (AMD EPYC).", "Our DFT code, r²SCAN single point with band energies (56 atoms, 3×3×3 k-mesh, bands at 4 k-points): 23 s on 16 vCPUs (AMD EPYC).", "Our DFT code, r²SCAN DFPT Γ-point phonons, permittivity and Born charges with their ground state (56 atoms, 2×2×2 k-mesh, further k-points of its own for the field's response): 4.0 min on 16 vCPUs (AMD EPYC).", "pydefect, finite-size charge corrections, 19 runs: 2 to 3 s each on 4 vCPUs, summing to 43 s.", "Its runs, timed or not, include those on the perfect crystal, and the semilocal search for the defect's structures."]}}